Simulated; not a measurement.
{"formula": "ZrO2", "space_group": "P4_2/nmc", "property": "point defect", "of": {"defect": "Ba on Zr's site"}, "method": {"name": "HSE06 supercell at one k-point, with the atoms relaxed from where r²SCAN left them after a search in PBEsol, and corrected for its size", "program": "VASP 6.6.1, with our DFT code for the band gap and the permittivities, and pydefect 0.10.1 for the correction", "known_error": "This sort of defect wasn't checked systematically, but donors' levels deeper than 0.1 eV were 0.3 eV from measured ones on average, and anion vacancies' 0.5 eV; those tests had no relaxation in the hybrid. This method failed a later check on impurities of many sorts, though it would have passed without the cases in Ge. It missed 11 of 52 measured levels, and we allowed at most a fifth. With each missed one put at a band edge, it was off by 17% of the gap on average, and a guess of mid-gap by 24%. That leaves out 54 more, which it hadn't settled or hadn't been run for. Of the 33 in hosts other than Ge it missed 2, and was off by 9%, against that guess's 24%."}, "notes": ["Charges from 0 to −2 were calculated, in a supercell of 60 atoms whose images lie 9.6 Å apart. There, at one mean-value k-point, away from Γ, VASP relaxed twelve defect structures with PBEsol, and then, with r²SCAN, the best at each charge that the defect held. A relaxation stops, often at its first step in the second functional, once it is predicted to gain under 4 meV more in the first or 8 meV in the second, and that gain is counted. One that runs out of steps may have up to 50 meV left. The size correction (after Kumagai and Oba) uses a static permittivity of 18 to 75 by axis.", "This Ba has no valence electron left to give once the defect's charge is −2, so at 0 the further holes are on the host's atoms. Only the nearest neighbours are listed, so longer bonds may be left out.", "The remaining notes are on the crystal's structure and ground state.", "The gap in r²SCAN is typically 20 to 30% too narrow, by our tests."], "caution": "Some of these results are doubtful; see the notes after them.", "values": {"stable_charges": null, "transition_levels": null}, "structure": {"origin_choice": 2, "cell": {"a": 3.601, "c": 5.228}, "sites": [["Zr", "2a", 0.75, 0.25, 0.75], ["O", "4d", 0.25, 0.25, 0.0532]], "relaxed_in": "r²SCAN", "starting_structure": "a calculated one from the Materials Project"}, "ground_state": {"method": "r²SCAN", "program": "our DFT code", "energy_above_hull_meV_per_atom": 27, "magnetic_order": "none"}, "notes_on_the_results": {"notes": ["The defect's levels aren't settled, since at a charge of 0 the whole cell rearranged. Started from the same rearrangement, the perfect supercell gains nothing that matters in PBEsol, so the rearrangement is the defect's own, and reaches too far for this cell. The study goes on without counting those runs of the defect, so none of the numbers below is settled.", "VASP then relaxed the perfect cell and five of the defect's structures in HSE06, on the same lattice. The perfect cell's atoms hardly moved. The valence-band top is the perfect cell's highest level, moved by r²SCAN's step from its k-point to the true top. The gap of 5.72 eV is HSE06's by our DFT code on r²SCAN's structure, plus the 0.01 eV by which relaxing widened it at the cell's k-point.", "As the Fermi level rises through the gap, the defect's charge goes from 0 to −1, then −2. (0/−1) lies 0.81 eV above the valence-band top and 4.91 eV below the conduction-band bottom. (−1/−2) lies 1.11 eV above the valence-band top and 4.61 eV below the conduction-band bottom.", "Counting from the valence-band top, the study from r²SCAN's energies, in HSE06's gap of 5.71 eV on r²SCAN's structure, has (0/−1) at 0.60 eV; (−1/−2) at 1.18 eV.", "At a charge of −2, it has 8 O at 2.48 to 2.58 Å, where Zr had 8 O at 2.07 to 2.40 Å. At a charge of −1, with one unpaired electron and 87% of the atoms' spin on two O, it has 8 O at 2.47 to 2.62 Å, where Zr had 8 O at 2.07 to 2.40 Å, and one O atom has moved 0.8 Å away from the defect's site. At a charge of 0, it has 8 O at 2.44 to 2.63 Å, where Zr had 8 O at 2.07 to 2.40 Å, and one O atom has moved 1.8 Å off its site, and two O have formed a bond of 1.46 Å.", "The defect's own relaxation in HSE06 gained 0.06 eV at 0, 0.03 eV at −1 and 0.01 eV at −2.", "At a charge of −1 the defect can capture an electron from the conduction-band bottom, which frees 4.61 eV. Its luminescence isn't settled, since its levels aren't, so these numbers are only for information. The atoms then move, by 5.6 amu^½ Å in mass-weighted distance, and give 2.00 eV to phonons, so the emission peaks at 2.61 eV. Of that relaxation, 0.43 eV is the correction for the cell's size, mostly for the ions' polarisation beyond it. The motion and its forces are only those within the cell. By the forces that set off that motion, the phonons' mean energy is 57 meV, and so the Huang–Rhys factor is 35. That makes the band 0.80 eV wide at half its height in the cold, and 0.89 eV at 300 K. The two states' parabolas cross 0.86 eV up, which is the classical barrier to capture without light. Any error in HSE06's gap passes into these energies.", "At a charge of 0 at least one starting structure didn't settle, or rearranged the whole cell, and is left out. No run was made at a positive charge, since the search stops where PBEsol shows no level of the defect's own for more holes, so such a state isn't ruled out.", "These further numbers aren't settled. Another state at a charge of 0 isn't counted, since the whole cell rearranged before the hybrid's own relaxation. If it is counted, then by HSE06's own states, at 0, −1 and −2, (0/−2) lies 1.30 eV above the valence-band top.", "No functional gave this defect settled charges or levels, so there are none to compare. The defect wasn't calculated in DD-RSH-CAM.", "Across a series of dopants on Zr's site in this crystal, r²SCAN, HSE06 and DD-RSH-CAM mostly agree on the trend of the levels that all three give as values. Among 11 dopants, 37 pairs of those levels have the same charges and lie at least 5% of the gap apart in some functional, and all three put 35 of these pairs in the same order. That leaves out any level that one of them doesn't settle, on which they may agree less. On whether a dopant can turn positive, negative, both or neither anywhere in the gap, they agree for 9 of the 9 whose stable charges all three give.", "The remaining notes are on the crystal's structure and ground state.", "The crystal lies 27 meV per atom above another structure of this formula, a measured one (COD 2300296) in space group P2_1/c."]}, "run_times": {"this_property": ["Our DFT code, r²SCAN single point (6 atoms, 150 k-points): 6 s on 4 vCPUs (Intel Xeon).", "Our DFT code, HSE06 single point with band energies (6 atoms, 72 k-points, bands at 4 k-points): 11 s on 16 vCPUs (AMD EPYC).", "Our DFT code, r²SCAN single point with band energies (6 atoms, 256 k-points, bands at 4 k-points): 9 s on 4 vCPUs (Intel Xeon).", "Our DFT code, r²SCAN DFPT Γ-point phonons, permittivity and Born charges with their ground state (6 atoms, 150 k-points, further k-points of its own for the field's response): 19 s on 4 vCPUs (AMD EPYC).", "pydefect, finite-size charge corrections, 21 runs: 2 to 4 s each on 4 vCPUs (AMD EPYC), summing to 46 s.", "Its runs, timed or not, include those on the perfect crystal, and the semilocal search for the defect's structures."]}}